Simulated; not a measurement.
{"formula": "AgRuTeO6", "space_group": "P-31c", "property": "Bader charges", "method": {"name": "r²SCAN, with Bader's analysis of the density", "program": "our DFT code", "known_error": "In our tests on over 100 crystals, our DFT code's and VASP's mean charges of an element differed by 0.01 e in the median, and by about 0.3 e at most, in perchlorates, where our DFT code's match a calculation with all the electrons."}, "notes": ["A Bader charge is not an oxidation state: in a salt it's usually smaller, and in an alloy it also counts how the atoms share the space.", "Our own script averages the atoms' charges, and gives any maximum of the density on a bond between two like atoms of a non-metal or metalloid to those atoms.", "The values leave out spin–orbit coupling.", "The remaining notes are on the crystal's structure and ground state.", "The magnetic orders were compared without spin–orbit coupling, which is strong on Ru, and can change which is lowest.", "r²SCAN can choose the wrong magnetic order, or give one to a crystal that really has none."], "caution": "The crystal's structure or ground state is in some doubt; see the notes after the results.", "values": {"mean_charges_e": {"Ag": 0.9, "Ru": 2.08, "Te": 3.32, "O": -1.05}, "mean_basin_volumes_Å3": {"Ag": 17.5, "Ru": 10.2, "Te": 9.0, "O": 13.3}}, "structure": {"cell": {"a": 5.192, "c": 10.003}, "sites": [["Ag", "2b", 0, 0, 0], ["Ru", "2c", "1/3", "2/3", 0.25], ["Te", "2d", "2/3", "1/3", 0.25], ["O", "12i", -0.0016, 0.372, 0.1432]], "relaxed_in": "r²SCAN", "starting_structure": "a calculated one from the Alexandria database"}, "ground_state": {"method": "r²SCAN", "program": "our DFT code", "energy_above_hull_meV_per_atom": 0, "magnetic_order": "antiferromagnetic"}, "notes_on_the_results": {"notes": ["The remaining notes are on the crystal's structure and ground state.", "A non-collinear magnetic order, of which none was calculated, is likely to be lower.", "In its magnetic order, a distortion shifts atoms by up to 0.02 Å, which is averaged out in the structure that is given.", "The ground state's band edges weren't searched for again with spin–orbit coupling, so its gap with that may be too wide.", "Without a U, the gap in r²SCAN of a compound with moments on an open d shell can be several times too narrow."]}, "run_times": {"this_property": ["Our DFT code, r²SCAN single point with Bader charges (36 atoms, 90 k-points, spin-polarised): 49 s on 16 vCPUs (AMD EPYC)."]}}